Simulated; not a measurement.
{"title": "Electromigration: the electrons' wind on dissolved Si as it jumps into a vacancy of Mo", "method": "Plane-wave PAW DFT, at 570 eV with a Fermi–Dirac smearing of 0.1 eV and no spin–orbit coupling, in a cell of 64 sites at the cold lattice. r²SCAN relaxed this named jump's ends, from shaken starts, and its path, by a nudged elastic band of five images, and searched its start and top for lower electronic states. Other routes through the crystal weren't searched here. On a spline through that band, and with no further relaxation, 9 images (half of them by symmetry) gave self-consistent Hamiltonians on 5×5×5 k-points, which the program projected on s, p and d orbitals on 2×2×2. The highest energy is that of a parabola through the top three. The wind is from our own script, and not from that program. It sets each Hamiltonian into the infinite crystal, solves for the scattered waves at the Fermi level (broadened by 0.06 eV) to all orders, fills them as a current would with one relaxation time for all, and sums their work on the atom and its yielding neighbours. Between images it interpolates the Hamiltonians by a cubic, and takes more points of that wherever the force peaks. PBEsol, RPBE and LAK take the same path, scaled to each one's own volume of the crystal, and start from the same spin state. This is a jump in the bulk, whereas atoms in a thin line mostly move along its boundaries and faces. LAK's energies aren't given.", "our tests": "From cells of 64 sites to ones of 108 or 125, r²SCAN's K changed by 1 to 11% for the own atoms of Al, Cu and Mo, by 9 µΩ·cm (over half of a value near zero) for Rh's, and by 40% for Ni in NiAl. From about 100 sites to twice as many, it changed by 7% for that jump and by 4% for one of Al in CuAl2. Twice as many images changed it by 2% or less for Mn in Cu and Nb in Al3Nb, by 3 and 12 µΩ·cm (17% and nearly all, of values near zero) for Ir in IrAl and Rh in RhSi, and by 6 to 48% for Co in Cu, Rh, Ir, W and Co2Si, whose electronic state seems to switch on the way. A band of 11 images changed it by at most 5% in five crooked jumps, and twice the broadening raised Mo's by 11%. On unrelaxed jumps in PBEsol, a rough second route through the program's own linear response gave the force at the top within about 15% in Cu and Al and 35% in Mo. The single relaxation time is untested, and matters most where electrons and holes nearly cancel.", "lab check": "This method missed its lab check. Against 14 firmly measured effective charges times resistivities, nearly all in noble or simple metals, the main method had the wrong sign in 1 (sodium, whose cold cell distorted), and erred by a factor of 1.7 on average, with a wrong sign counted as tenfold. Against 14 less certain ones it had the wrong sign in 4, and the factor was 3.3. In transition metals its sign was wrong in 3 of 4. Most measurements include the direct force, and laboratories differ severalfold. We found none for Ru, Mo, Rh, Ir, W or a compound.", "host": {"formula": "Mo", "structure": "bcc", "space group": "Im-3m (229)", "a, b and c in r²SCAN, Å": [3.151, 3.151, 3.151]}, "jump": {"sites": "from the Mo site to another", "length, Å": 2.73, "in units of a, b and c": [0.5, 0.5, 0.5]}, "result": {"about": "K is the current's work over the whole jump, divided by the jump's length, the charge e and the current density. It's negative where the atom is pushed along the electrons' flow, towards the anode, and K over the metal's resistivity is the wind's part of this jump's effective charge Z*. The field's direct force isn't in it. An element's measured Z* combines all the jumps that carry it through the crystal, and a solute's also has the flow of vacancies around it.", "the wind's coefficient K, in µΩ·cm, for a current along the jump": {"r²SCAN": 74, "PBEsol": 68, "RPBE": 72, "LAK": 83}, "K with the Fermi level 0.05 eV lower and higher, in r²SCAN": [76, 72], "direction": "As calculated, with the current along the jump, the wind pushes it against the electrons' flow in each method, and their range is 20% of their mean. K's real sign may be the opposite, since this method often had the wrong sign against the few, uncertain measurements in transition metals.", "the size of its mean force at 10 MA/cm², in r²SCAN, eV/µm": 0.074, "the highest energy over the start, with no current, eV": {"r²SCAN": 0.52, "PBEsol": 0.45, "RPBE": 0.39}, "rates": {"about": "The common logarithm of (kT/h) exp(−E/kT), per second, for this jump once the vacancy is there, with the highest energy as E. The prefactor is assumed, so it may be a power of ten or two off. In our tests, larger cells changed such barriers by up to 7%, or by up to about 2.5 powers of ten at 105 °C.", "105 °C": {"r²SCAN": 6.0, "PBEsol": 6.9, "RPBE": 7.7}, "400 °C": {"r²SCAN": 9.3, "PBEsol": 9.8, "RPBE": 10.2}}}, "along the path, in r²SCAN": {"the atom's progress along the jump at each image, Å": [0.1, 0.42, 0.73, 1.05, 1.36, 1.68, 2.0, 2.31, 2.63], "energy at each image, eV": [0.0, 0.09, 0.28, 0.46, 0.52, 0.46, 0.28, 0.09, 0.0], "K in each stretch between images, µΩ·cm": [153, 93, 47, 27, 27, 47, 93, 153], "its nearest atoms in r²SCAN, Å": {"at the start": ["3 Mo at 2.70", "2 Mo at 2.75", "1 Mo at 2.76", "1 Mo at 2.84", "3 Mo at 3.03", "1 Mo at 3.17", "2 Mo at 3.18"], "at the top": ["4 Mo at 2.60", "2 Mo at 2.61"]}, "the whole defect's resistivity, µΩ·cm per at.%": {"by our script, with Ziman's formula, along the jump": {"at the start": 11.1, "at the middle image": 10.1}, "at the start, as a mean over directions": {"by that formula": 13.1, "by the program's own solver, in r²SCAN": 12.2}}}, "series": ["The electrons' wind on dissolved Si in conductors for wiring", "The electrons' wind on atoms that jump 2.73 Å into a vacancy of Mo"], "structures, in r²SCAN": {"crystal": {"primitive vectors, Å": [[-1.5755, 1.5755, 1.5755], [1.5755, -1.5755, 1.5755], [1.5755, 1.5755, -1.5755]], "atoms, Å": ["Mo 0 0 0"], "supercell, in primitive vectors": [[4, 0, 0], [0, 4, 0], [0, 0, 4]]}, "the jump's two sites, Å": [[0.0, 0.0, 0.0], [1.5755, 1.5755, 1.5755]], "the atom and its nearest at the start, from its first site": ["Si 0.06 0.058 0.061", "Mo 1.586 -1.562 1.586", "Mo -1.561 1.586 1.585", "Mo 1.586 1.586 -1.562", "Mo -1.569 -1.571 1.57", "Mo 1.57 -1.569 -1.569", "Mo -1.568 1.57 -1.569", "Mo -1.582 -1.581 -1.582", "Mo 3.086 0.021 0.022", "Mo 0.022 0.021 3.088", "Mo 0.021 3.088 0.02", "Mo -0.005 -3.114 -0.004", "Mo -3.115 -0.003 -0.006", "Mo -0.004 -0.003 -3.115", "Mo 0.011 3.143 3.142", "Mo 3.144 0.011 3.143", "Mo 3.143 3.144 0.012"], "the atom and its nearest at the top, from its first site": ["Si 0.788 0.788 0.788", "Mo 1.591 -1.554 1.592", "Mo -1.555 1.591 1.592", "Mo -0.016 3.13 -0.017", "Mo 3.13 -0.016 -0.016", "Mo 1.592 1.593 -1.556", "Mo -0.017 -0.017 3.132", "Mo 0.014 3.14 3.138", "Mo 1.561 -1.564 -1.563", "Mo 3.14 0.014 3.14", "Mo -1.564 -1.566 1.561", "Mo -1.564 1.562 -1.565", "Mo 3.14 3.142 0.014", "Mo 1.58 4.695 1.58", "Mo 1.581 1.581 4.694", "Mo -3.119 -0.005 -0.006", "Mo 4.695 1.58 1.582", "Mo -0.005 -3.119 -0.005", "Mo -0.006 -0.005 -3.119", "Mo 3.154 3.154 3.155", "Mo -1.579 -1.578 -1.58"]}, "run_times": ["r²SCAN relaxation of the perfect crystal (1 atoms): 5 s on 8 vCPUs (AMD EPYC).", "r²SCAN relaxations and nudged elastic band in the DFT code (63 atoms): 2,817 s on 16 vCPUs (AMD EPYC).", "r²SCAN single points along a jump, with their models in local orbitals, in the DFT code (63 atoms): 960 s on 16 vCPUs (Intel Xeon 6975P-C).", "PBEsol stresses of the perfect crystal, for its volume, in the DFT code (1 atoms): 10 s on 8 vCPUs (AMD EPYC).", "PBEsol single points along a jump, with their models in local orbitals, in the DFT code (63 atoms): 1,701 s on 16 vCPUs (Intel Xeon).", "RPBE stresses of the perfect crystal, for its volume, in the DFT code (1 atoms): 6 s on 8 vCPUs (AMD EPYC).", "RPBE single points along a jump, with their models in local orbitals, in the DFT code (63 atoms): 648 s on 16 vCPUs (Intel Xeon 6975P-C).", "LAK stresses of the perfect crystal, for its volume, in the DFT code (1 atoms): 7 s on 8 vCPUs (AMD EPYC).", "LAK single points along a jump, with their models in local orbitals, in the DFT code (63 atoms): 978 s on 16 vCPUs (Intel Xeon 6975P-C).", "r²SCAN residual resistivity in the DFT code (63 atoms): 79 s on 16 vCPUs (AMD EPYC)."]}